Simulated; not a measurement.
{"formula": "Mg2TiO4", "space_group": "Fd-3m", "property": "point defect", "of": {"defect": "Al on Mg's site"}, "method": {"name": "r²SCAN supercell at one k-point, searched from several starting structures in PBEsol, corrected for its size, and set against HSE06's band edges", "program": "VASP 6.6.1, with our DFT code for the band edges and the permittivity, and pydefect 0.10.1 for the correction"}, "notes": ["Charges from +1 to −1 were calculated, in a supercell of 84 atoms whose images lie 10.3 Å apart. There, at one mean-value k-point, away from Γ, VASP relaxed nine defect structures with PBEsol, and then, with r²SCAN, the best at each charge that the defect held. A relaxation stops, often at its first step in the second functional, once it is predicted to gain under 4 meV more in the first or 8 meV in the second, and that gain is counted. One that runs out of steps may have up to 50 meV left. The size correction (after Kumagai and Oba) uses a static permittivity of 9.6.", "Only the nearest neighbours are listed, so longer bonds may be left out. In such a compound of Ti, HSE06's gap may be too wide as well as too narrow, and the levels' depths err with it. The edges' error also passes into the formation energies of charged states, and of those with a shallow or localised carrier.", "The remaining notes are on the crystal's structure and ground state.", "In a wide-gap oxide of Ti, V, Nb, Ta, Mo or W, the gap in r²SCAN is typically 0 to 15% below the measured edge of absorption, by our tests."], "caution": "Some of these results are doubtful; see the notes after them.", "structure": {"origin_choice": 2, "cell": {"a": 8.378}, "sites": [["Mg", "16c", 0, 0, 0], ["Ti", "8b", 0.375, 0.375, 0.375], ["O", "32e", 0.2482, 0.2482, 0.2482]], "relaxed_in": "r²SCAN", "starting_structure": "a calculated one from the Open Quantum Materials Database"}, "values": {"host_band_gap_eV": 6.3, "stable_charges": [1, 0], "further_charges_may_be_stable": true, "transition_levels": [{"charges": "+1/0", "above_valence_band_eV": 5.33, "below_conduction_band_eV": 0.97}], "formation_energy_with_fermi_level_at_valence_band_top_eV": {"+1": -4.01, "0": 1.32}, "formation_energy_with_fermi_level_in_mid_gap_eV": -0.86, "growth_for_these_energies": {"favours_the_defect": "most", "chemical_potentials_from_elements_at_0_K_eV": {"Al": -1.44, "Mg": -1.3}, "in_equilibrium_with": ["solid MgO from the Materials Project", "solid MgTiO₃ from the Materials Project", "solid TiO from the Materials Project", "solid MgAl₂O₄ from the Materials Project"]}, "unpaired_electrons": {"+1": 0, "0": 1}, "capture_of_a_carrier": {"charge_before": 0, "captures": "hole", "zero_phonon_line_eV": 5.33, "relaxation_energy_eV": 0.37, "mean_phonon_energy_meV": 85, "huang_rhys_factor": 4.4, "classical_barrier_to_nonradiative_capture_eV": 16.42, "emission_peak_if_radiative_eV": 4.95, "emission_width_at_300_K_eV": 0.43}}, "ground_state": {"method": "r²SCAN", "program": "our DFT code", "energy_above_hull_meV_per_atom": 0, "magnetic_order": "none"}, "notes_on_the_results": {"notes": ["Aligned by the mean electrostatic potential, HSE06's valence-band top lies 0.76 eV below r²SCAN's, and its conduction-band bottom 0.56 eV above r²SCAN's, whose gap is 4.97 eV with the supercell's settings. Unless it is said below, a deep level stays put while those edges move, so its depth changes by that edge's shift.", "It isn't clear whether one of its orbitals shifts with a band edge from r²SCAN to HSE06, which leaves its acceptor level (between 5.92 and 6.30 eV above the valence-band top) unsettled.", "At a charge of +1, it has 6 O at 1.94 Å, where Mg had 6 O at 2.08 Å. At a charge of 0, with one unpaired electron and 87% of the atoms' spin on six Ti, it has 6 O at 1.94 Å, where Mg had 6 O at 2.08 Å.", "At a charge of 0 the defect can capture a hole from the valence-band top, which frees 5.33 eV. The atoms then move, by 0.4 amu^½ Å in mass-weighted distance, and give 0.37 eV to phonons, so the emission peaks at 4.95 eV. Of that relaxation, 0.29 eV is the correction for the cell's size, mostly for the ions' polarisation beyond it. The motion and its forces are only those within the cell. By the forces that set off that motion, the phonons' mean energy is 85 meV, and so the Huang–Rhys factor is 4.4. That makes the band 0.42 eV wide at half its height in the cold, and 0.43 eV at 300 K. The two states' parabolas cross 16.4 eV up, which is the classical barrier to capture without light. Any error in HSE06's gap passes into these energies. Stiff modes rule the phonons' mean energy, so the Huang–Rhys factor is a lower bound. The hole is taken from its band's edge, though by this method it first traps itself in this crystal, by 0.57 eV, which would lower the zero-phonon line by as much. In our tests in GaN, this method's emission peaks were 0.15 to 0.9 eV too low.", "At a charge of −1 the extra electrons spread widely from each of the search's usual starting structures that settled in PBEsol, whose conduction band lies too low. A DX centre isn't ruled out.", "These numbers aren't settled, and are only for information. With the Fermi level at the valence-band top, the formation energy came out at 8.36 eV at a charge of −1.", "O₂ is taken as no richer than at 1000 K and 1 bar, and all else is at 0 K. With the Fermi level less than 4.01 eV above the valence-band top its energy is below zero, so it would form until it had pushed the Fermi level back."], "on_the_method": {"known_error": "Twenty donors' levels were 0.15 eV from measured ones on average, but the seven deeper than 0.1 eV were 0.4 off and the worst 1.4; formation energies were 0.5 eV off for Schottky and Frenkel pairs, nearly all in halides, and a like calculation of neutral oxygen vacancies was 0.8 eV off."}}, "run_times": {"this_property": ["Our DFT code, r²SCAN single point (14 atoms, 4×4×4 k-mesh): 5 s on 4 vCPUs (AMD EPYC).", "Our DFT code, HSE06 single point with band energies (14 atoms, 4×4×4 k-mesh, bands at 1 k-point): 31 s on 16 vCPUs (AMD EPYC).", "Our DFT code, r²SCAN single point with band energies (14 atoms, 5×5×5 k-mesh, bands at 4 k-points): 9 s on 4 vCPUs (AMD EPYC).", "Our DFT code, r²SCAN DFPT Γ-point phonons, permittivity and Born charges with their ground state (14 atoms, 4×4×4 k-mesh, further k-points of its own for the field's response): 22 s on 16 vCPUs (AMD EPYC).", "pydefect, finite-size charge corrections, 11 runs: 2 to 3 s each on 4 vCPUs (AMD EPYC), summing to 27 s.", "Its runs, timed or not, include those on the perfect crystal, and any on an element, but not those behind its hull of competing phases."]}}